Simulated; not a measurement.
{"material": "amorphous SiO₂/largely crystalline HfO₂ with an oxide layer of 50% Al and 50% Sc", "family": "dipole layers between amorphous silica and largely crystalline hafnia", "design": {"dopant": "Sc", "codopant": "Al", "share": 50}, "added_cations_1e14_per_cm2": {"Al": 3.63, "Sc": 3.63}, "method": "Learned potentials made this structure. NEP89 quenched the two films, and PET-MAD relaxed them, and then, with every mass set to 25 u, melted the middle of the stack at 5000 K, held it at 3200 K for 4.5 ps, cooled it to 1400 K in 9 ps and then to 100 K, and relaxed it. r²SCAN at 500 eV (PAW, Γ point, dipole correction) then relaxed it for up to 12 steps, towards 0.12 eV/Å. Atoms tagged 0 stayed where the potentials put them, and those tagged 2 moved as one body. The undoped stacks' and crystalline oxides' values were calculated beforehand in the DFT code, with the same PAW files. A threshold shift is the vacuum step of a blank, which is the same stack with a layer of HfO₂, less this stack's.", "check_against_measurements": "This method missed its check: for six elements, differences between mean shifts were 0.32 V off, where 0.25 was allowed and predicting no change gives 0.44. That supports a large change's direction, and not its size. The other quantities are unchecked. Measured with Al alone, in other stacks: +40 mV for each 10¹⁴/cm² (Suarez-Segovia et al., IEEE Electron Device Letters), and +0.12 V for 0.56 nm of its oxide (Zheng et al., IEEE Transactions on Electron Devices, 2022). Measured with Sc alone, in other stacks: −0.05 V for a whole film of its oxide, with fixed charge taken out (Adachi et al., ECS Transactions 11(4), 157, 2007).", "limits": "There is no silicon channel, gate metal or fixed charge, and the layer was put at the interface by hand. The potentials have no explicit long-range electrostatics. PET-MAD's energies favour large dipoles more than r²SCAN's do, so it probably exaggerates differences between layers. The slab's free faces can set its gap. The melt's height is fixed by an assumed volume for each oxide, which the added thickness mostly repeats.", "note": "This is one small glass. Its step scatters from glass to glass by 0.6 to 1.2 V, depending on the layer, so only the mean of many is a prediction. A state's shares are as the DFT code divides it among the atoms, and another division would give other shares.", "zero_of_the_shifts": "The blank only adds HfO₂ to HfO₂, which should shift nothing, yet its vacuum step lies 0.26 ± 0.05 V from that of the stack with no layer, for an unknown cause. So the zero of these shifts is unsure by about that much, and those from the blank were mostly more negative than the measured ones. This layer's mean shift is negative from the blank and positive from the stack with no layer, so the calculation doesn't show which way it moves a threshold.", "threshold_shift_of_all_cells_V": {"mean": -0.108, "standard_error": 0.071, "cells": 127, "mean_from_the_stack_with_no_layer": 0.156}, "r2SCAN": {"vacuum_step_hafnia_less_silica_eV": -1.94, "slab_gap_eV": 4.017, "highest_filled_state_shares": {"O": 0.96, "Si": 0.03, "Hf": 0.0, "Al": 0.01, "Sc": 0.0}, "lowest_empty_state_shares": {"O": 0.23, "Si": 0.0, "Hf": 0.06, "Al": 0.0, "Sc": 0.7}, "threshold_shift_V": 0.588, "largest_force_left_eV_per_angstrom": 0.107, "dopants": {"Al": {"effective_coordination_number": 4.19, "oxygen_bond_angstrom": 1.775, "share_of_its_oxygens_on_Si": 0.59, "share_of_its_oxygens_on_Hf": 0.41}, "Sc": {"effective_coordination_number": 4.61, "oxygen_bond_angstrom": 2.056, "share_of_its_oxygens_on_Si": 0.38, "share_of_its_oxygens_on_Hf": 0.75}}, "Si_O_Si_bridges": 39, "oxygens_on_one_Si": 18, "O_O_bonds": 0}, "structure_from_the_learned_potentials": {"cell_angstrom": [10.5, 10.5, 28.0], "elements": "O O O O Si O O Si O Si O Si O O O O O Si Si O O Si Si Si O Si O O O Si O O O Si Si O O O Si O Si O O Si O Si O O Si O O O O O Si O O O O O O Si O Si Si O O O Si O O Si O O Hf O O O O O Hf O Hf Hf O O O Hf Hf O Hf Hf O O Hf Hf O O O O O O O O O Hf O O Hf Hf O O O O O O O Hf O O O Hf Hf Hf O Hf Hf O O O Hf O O O Hf O O O Hf O Hf O Hf O O O O O O O Al O O O Al O O O Al Sc Sc Sc Sc Al", "tags": "11101010110011101010101001111111010100000111000000000001100111001111000111221212221211212222211111112212122121221211212111211122221221122111212211111111111111111111", "positions_angstrom": [[3.453, 5.266, 11.622], [7.673, 7.746, 9.752], [10.095, 2.629, 11.787], [5.884, 2.443, 5.293], [10.122, 0.536, 14.671], [0.564, 1.267, 5.208], [4.977, 8.798, 11.3], [8.22, 1.629, 8.093], [9.121, 5.94, 8.636], [4.262, 5.048, 10.197], [4.979, 0.571, 7.058], [3.121, 4.092, 7.476], [3.13, 9.854, 12.996], [1.259, 6.496, 9.041], [9.795, 6.42, 11.063], [8.508, 2.124, 5.053], [8.774, 4.079, 15.531], [9.2, 8.319, 5.67], [2.378, 7.462, 8.301], [8.0, 7.351, 5.064], [5.673, 1.069, 9.546], [5.835, 0.018, 8.311], [6.486, 4.603, 12.798], [1.862, 1.843, 8.57], [3.276, 1.653, 5.424], [4.692, 8.096, 9.829], [8.627, 2.2, 9.564], [3.332, 4.884, 8.88], [0.414, 4.348, 14.11], [3.525, 4.262, 12.901], [0.091, 4.2, 9.786], [3.382, 4.698, 14.446], [7.012, 6.582, 7.341], [10.354, 5.806, 9.659], [3.934, 6.487, 5.963], [3.097, 8.281, 9.498], [9.583, 1.3, 7.29], [5.411, 6.386, 5.268], [4.66, 1.943, 6.242], [0.157, 7.94, 5.021], [6.974, 6.236, 5.74], [10.224, 6.445, 15.656], [3.152, 1.796, 9.572], [10.048, 2.722, 10.199], [1.915, 0.639, 7.478], [9.534, 1.0, 5.686], [1.792, 3.168, 7.608], [2.84, 7.321, 5.103], [8.152, 7.243, 8.301], [7.395, 0.229, 7.905], [2.162, 9.77, 5.217], [4.149, 7.168, 7.404], [7.429, 4.682, 5.421], [3.195, 5.057, 6.188], [1.643, 8.293, 5.6], [10.145, 9.475, 14.298], [4.988, 6.498, 9.961], [9.048, 9.944, 5.419], [7.467, 2.858, 7.335], [5.065, 3.668, 12.937], [4.943, 3.531, 10.354], [4.608, 9.948, 12.378], [4.41, 3.12, 7.332], [1.981, 0.748, 5.833], [4.57, 1.93, 10.324], [0.639, 1.689, 9.574], [5.49, 9.025, 8.759], [0.89, 1.425, 13.986], [7.337, 3.072, 5.727], [9.196, 7.953, 7.273], [1.437, 8.235, 7.197], [10.241, 4.774, 15.504], [7.607, 3.532, 13.074], [4.638, 7.556, 15.556], [2.236, 0.577, 22.551], [0.484, 6.975, 22.975], [7.575, 7.84, 15.428], [2.24, 9.824, 20.967], [3.916, 0.721, 19.381], [5.737, 9.831, 20.964], [9.236, 0.578, 22.549], [5.737, 7.304, 21.164], [7.48, 7.709, 17.475], [5.736, 0.581, 22.548], [7.453, 8.711, 19.293], [6.122, 5.618, 14.052], [5.736, 2.054, 21.158], [9.196, 10.034, 18.897], [7.488, 8.418, 21.447], [7.487, 4.535, 22.92], [5.736, 5.83, 22.552], [0.488, 3.163, 21.449], [3.988, 4.534, 22.924], [4.029, 3.437, 19.323], [6.063, 7.594, 14.205], [2.205, 4.792, 18.531], [5.634, 9.73, 13.67], [5.298, 1.402, 17.472], [0.494, 8.65, 19.32], [7.353, 3.8, 19.297], [0.487, 4.533, 22.921], [9.237, 7.299, 21.155], [0.534, 4.162, 16.838], [7.49, 6.978, 22.974], [7.54, 0.736, 18.711], [7.488, 3.167, 21.446], [2.237, 7.296, 21.161], [6.641, 2.222, 15.502], [3.986, 8.416, 21.451], [9.374, 4.532, 18.837], [7.487, 9.785, 22.922], [0.485, 9.783, 22.918], [8.528, 6.096, 17.97], [2.237, 2.046, 21.16], [9.103, 2.759, 17.855], [4.047, 8.736, 19.137], [3.985, 6.976, 22.979], [5.541, 4.962, 18.913], [9.238, 2.049, 21.16], [9.335, 8.726, 17.349], [0.71, 3.381, 19.271], [3.869, 7.48, 17.427], [3.986, 3.167, 21.449], [4.604, 3.561, 15.565], [5.944, 9.418, 17.046], [2.198, 10.089, 18.881], [2.236, 5.827, 22.553], [5.736, 4.582, 20.966], [3.986, 1.726, 22.975], [3.988, 9.784, 22.924], [0.506, 2.115, 17.504], [7.486, 1.728, 22.973], [9.234, 9.827, 20.964], [2.244, 6.29, 17.081], [5.667, 10.259, 18.871], [9.238, 4.576, 20.963], [0.487, 1.724, 22.978], [3.764, 5.973, 18.992], [0.531, 7.429, 17.559], [5.817, 4.094, 17.134], [9.236, 5.829, 22.547], [0.329, 0.683, 18.99], [0.488, 8.412, 21.446], [2.239, 4.575, 20.968], [10.278, 0.768, 16.27], [3.228, 3.498, 17.017], [2.334, 1.182, 17.557], [8.814, 1.307, 14.201], [2.139, 8.766, 17.327], [5.818, 6.723, 17.948], [8.041, 2.808, 14.544], [2.42, 3.057, 12.622], [7.87, 7.602, 12.845], [6.858, 5.481, 11.513], [3.771, 2.07, 18.162], [4.507, 1.059, 11.791], [0.503, 5.934, 18.913], [4.085, 1.641, 14.965], [0.637, 3.008, 13.068], [9.264, 7.774, 14.266], [5.629, 0.441, 15.579], [7.155, 2.512, 17.618], [2.834, 1.19, 13.484], [8.05, 6.8, 11.233]]}, "structure_after_r2SCAN": {"cell_angstrom": [10.5, 10.5, 28.0], "elements": "O O O O Si O O Si O Si O Si O O O O O Si Si O O Si Si Si O Si O O O Si O O O Si Si O O O Si O Si O O Si O Si O O Si O O O O O Si O O O O O O Si O Si Si O O O Si O O Si O O Hf O O O O O Hf O Hf Hf O O O Hf Hf O Hf Hf O O Hf Hf O O O O O O O O O Hf O O Hf Hf O O O O O O O Hf O O O Hf Hf Hf O Hf Hf O O O Hf O O O Hf O O O Hf O Hf O Hf O O O O O O O Al O O O Al O O O Al Sc Sc Sc Sc Al", "tags": "11101010110011101010101001111111010100000111000000000001100111001111000111221212221211212222211111112212122121221211212111211122221221122111212211111111111111111111", "positions_angstrom": [[3.489, 5.389, 11.492], [7.753, 7.887, 9.704], [10.245, 2.652, 11.793], [5.884, 2.443, 5.293], [10.311, 0.822, 14.725], [0.564, 1.267, 5.208], [4.945, 8.84, 11.319], [8.22, 1.629, 8.093], [9.097, 5.932, 8.664], [4.31, 5.111, 10.101], [4.979, 0.571, 7.058], [3.121, 4.092, 7.476], [3.337, 10.026, 13.172], [1.291, 6.454, 8.948], [9.935, 6.506, 10.998], [8.508, 2.124, 5.053], [9.165, 4.408, 15.14], [9.2, 8.319, 5.67], [2.418, 7.454, 8.262], [8.0, 7.351, 5.064], [5.683, 1.107, 9.514], [5.835, 0.018, 8.311], [6.661, 4.816, 12.697], [1.862, 1.843, 8.57], [3.276, 1.653, 5.424], [4.683, 8.126, 9.843], [8.645, 2.203, 9.573], [3.338, 4.925, 8.839], [0.758, 4.731, 13.727], [3.657, 4.445, 12.783], [0.103, 4.203, 9.765], [3.575, 5.006, 14.267], [7.012, 6.582, 7.341], [10.407, 5.812, 9.605], [3.934, 6.487, 5.963], [3.088, 8.26, 9.502], [9.583, 1.3, 7.29], [5.411, 6.386, 5.268], [4.66, 1.943, 6.242], [0.157, 7.94, 5.021], [6.974, 6.236, 5.74], [10.58, 6.792, 15.343], [3.159, 1.846, 9.566], [10.077, 2.724, 10.196], [1.915, 0.639, 7.478], [9.534, 1.0, 5.686], [1.792, 3.168, 7.608], [2.84, 7.321, 5.103], [8.152, 7.243, 8.301], [7.395, 0.229, 7.905], [2.162, 9.77, 5.217], [4.149, 7.168, 7.404], [7.429, 4.682, 5.421], [3.195, 5.057, 6.188], [1.643, 8.293, 5.6], [10.477, 9.807, 14.241], [5.06, 6.544, 9.878], [9.048, 9.944, 5.419], [7.467, 2.858, 7.335], [5.24, 3.911, 12.818], [4.986, 3.599, 10.287], [4.728, 10.08, 12.36], [4.41, 3.12, 7.332], [1.981, 0.748, 5.833], [4.595, 1.998, 10.275], [0.64, 1.671, 9.566], [5.476, 9.043, 8.771], [1.05, 1.81, 14.133], [7.337, 3.072, 5.727], [9.196, 7.953, 7.273], [1.437, 8.235, 7.197], [10.623, 5.135, 15.149], [7.82, 3.74, 12.747], [5.007, 7.848, 15.317], [2.634, 1.083, 22.23], [0.882, 7.482, 22.654], [7.887, 8.13, 15.17], [2.638, 10.33, 20.645], [4.3, 1.199, 19.066], [6.135, 10.337, 20.642], [9.633, 1.084, 22.228], [6.135, 7.81, 20.843], [7.839, 8.152, 17.207], [6.134, 1.087, 22.226], [7.866, 9.22, 18.973], [6.381, 5.701, 14.081], [6.134, 2.56, 20.836], [9.64, 10.523, 18.483], [7.886, 8.924, 21.126], [7.885, 5.042, 22.599], [6.134, 6.336, 22.23], [0.886, 3.67, 21.128], [4.386, 5.041, 22.602], [4.428, 3.902, 19.018], [6.386, 7.788, 13.962], [2.617, 5.232, 18.196], [5.928, 9.94, 13.488], [5.713, 1.855, 17.192], [0.899, 9.121, 18.976], [7.731, 4.234, 19.0], [0.884, 5.04, 22.599], [9.635, 7.805, 20.833], [0.933, 4.536, 16.456], [7.888, 7.484, 22.652], [7.953, 1.206, 18.372], [7.885, 3.674, 21.125], [2.634, 7.802, 20.839], [6.909, 2.746, 15.201], [4.383, 8.922, 21.129], [9.742, 5.002, 18.531], [7.885, 10.292, 22.6], [0.883, 10.289, 22.596], [8.806, 6.479, 17.668], [2.635, 2.553, 20.838], [9.497, 3.243, 17.546], [4.438, 9.219, 18.84], [4.382, 7.482, 22.658], [5.939, 5.427, 18.614], [9.636, 2.556, 20.838], [9.714, 9.057, 17.041], [1.115, 3.837, 18.933], [4.24, 7.918, 17.171], [4.384, 3.673, 21.127], [5.036, 4.007, 15.269], [6.337, 9.867, 16.729], [2.605, 10.557, 18.57], [2.634, 6.333, 22.231], [6.134, 5.088, 20.644], [4.384, 2.233, 22.654], [4.386, 10.291, 22.603], [0.898, 2.563, 17.253], [7.883, 2.234, 22.651], [9.632, 10.333, 20.642], [2.626, 6.727, 16.766], [6.078, 10.741, 18.559], [9.635, 5.082, 20.641], [0.884, 2.231, 22.657], [4.136, 6.427, 18.689], [0.943, 7.877, 17.24], [6.196, 4.566, 16.856], [9.634, 6.336, 22.225], [0.769, 1.174, 18.789], [0.885, 8.919, 21.125], [2.637, 5.082, 20.646], [10.429, 0.997, 16.353], [3.618, 3.933, 16.746], [2.715, 1.615, 17.21], [8.942, 1.499, 14.26], [2.544, 9.222, 17.007], [6.184, 7.215, 17.741], [8.346, 3.139, 14.247], [2.648, 3.154, 12.542], [8.162, 7.884, 12.686], [6.913, 5.853, 11.519], [4.165, 2.527, 17.844], [4.568, 1.162, 11.749], [0.862, 6.372, 18.552], [4.455, 1.987, 14.78], [0.88, 3.222, 12.93], [9.593, 8.101, 14.059], [6.064, 0.864, 15.281], [7.549, 2.983, 17.314], [3.025, 1.374, 13.596], [8.238, 6.996, 11.149]]}, "run_times": ["melt and quench of 2 cells with the learned potential PET-MAD, 64 runs (164 atoms): 2,060 to 5,225 s each on 4 vCPUs (AMD EPYC, Intel Xeon).", "r²SCAN relaxation, 128 runs (164 atoms): 98 to 963 s each on 16 vCPUs (AMD EPYC, Intel Xeon).", "HSE06 single point, 4 runs (164 atoms): 377 to 1,376 s each on 16 vCPUs (AMD EPYC, Intel Xeon)."]}